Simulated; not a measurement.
{"step": "a step that breaks Zr32–H286 and Hf38–H286 and forms Hf27–H286, which the search gave in place of the O vacancy + H₂ → 2 H on its cations", "site": "a vacancy of O", "place": "5.9 Å into the orthorhombic Hf₀.₅Zr₀.₅O₂ from interface 1, orthorhombic Hf₀.₅Zr₀.₅O₂(100) under amorphous Al₂O₃", "stack": "orthorhombic Hf₀.₅Zr₀.₅O₂(100) on amorphous Al₂O₃", "model": "The clean cell has 285 atoms and is 11.3 × 11.3 Å in the plane. It repeats 13 Å of orthorhombic Hf₀.₅Zr₀.₅O₂ and 11 Å of amorphous Al₂O₃, with no vacuum. The periodic stack has 13 Å of orthorhombic Hf₀.₅Zr₀.₅O₂(100), at its own lattice, and 11 Å of amorphous Al₂O₃, with two abrupt interfaces and no hydrogen. The crystal's longest axis is normal to the interfaces, so it is polarised along them, and not across them. The glass was melted and quenched between the crystal's faces, with springs to keep the crystal whole, on the learned potential NEP89, and then annealed on the learned potential PET-MAD, while a restraint kept the layers from polarising along the normal. This one was chosen from 8 that r²SCAN relaxed, by their energies, gaps, built-in fields and odd coordinations. It was made with Hf, of which Zr then replaced half, in an ordered pattern. r²SCAN aged it by keeping whichever of 322 local disturbances lowered it, and relaxed its atoms and its period. The disorder of so small a cell leaves a built-in field of about 0.3 V/nm in the orthorhombic Hf₀.₅Zr₀.₅O₂, in r²SCAN. It is one model of many possible local structures.", "method": "Plane-wave PAW DFT in our DFT code, with waves that fade out about a cutoff of 510 eV and end at 561, the one k-point (¼, ¼, ¼) and 0.01 eV of Gaussian smearing. A model of springs sketched routes for this step, with its possible partners and the sides from which they meet. PET-MAD and another learned potential followed those, and proposed 1 route. The meta-GGA r²SCAN took a single point at each one's top, and relaxed the ends of each, with all atoms free in a fixed lattice. It ran a climbing-image nudged elastic band of five inner images on 1 of them. The screened hybrid HSE06 then relaxed that route's ends and band again. The values in the double range-separated hybrid HISS are single points on HSE06's structures. The values in r²SCAN+rVV10 and the GGA RPBE are single points on r²SCAN's structures. The periodic images of each stage's fitted dipole are removed by this study's own model of layered dielectrics. Every functional's start, top and end were solved with a search for lower electronic states. This is one step at one site of one model, and another mechanism can be lower. The energies have no vibrations, tunnelling or temperature.", "known_errors": "Against 10 measured activation energies of H₂'s reaction with dangling bonds and of the H's loss, with zero-point terms, HSE06 was 0.35 eV off on average (16% of their size). That missed our marks, but beat predicting no change between like cases. The others' mean misses were: HISS 0.36 eV (17%), r²SCAN 0.39 eV (18%). At the Si and Ge of a channel, its barriers counted from H₂ in the gas were on average 0.33 eV too low (21%), and its energies to free an H atom 0.48 eV too high (18%). Some of the measured barriers count from H₂ dissolved in the oxide, which could move that first error by 0.1 eV (6%) either way. Those are all in Si, SiGe, SiC or SiO₂, and no other material's, passivant's or step's energy was checked. In 162 cases drawn at random, a wider search from another seed found a top over 0.1 eV lower in r²SCAN for 11, by up to 1.05 eV (65% of its barrier). In 124 cases, VASP's r²SCAN barrier on the same structures differed by 0.01 eV on average (0.9%). A site alone was relaxed once from the clean stack's structure, with no search for lower forms. ", "notes": ["The path was begun for the named step, so a more direct one between these ends can be much lower.", "In HSE06 and r²SCAN the step between the relaxed ends differs from its name, as H286–H287 is parted at both ends.", "In HSE06 and r²SCAN the start reacted as it relaxed, so it was relaxed again with Zr23–H286, Hf27–H286 and Zr32–H287 held apart, at about a learned potential's distance. It is no minimum, and energies that count from it depend on that distance.", "In HSE06 and r²SCAN the program warned that the band's barrier is doubtful.", "In HSE06 and r²SCAN no point of the path is higher than its start, which stands for the top."], "conventions": "The reaction energy is the end's less the start's. Each is this route's own local minimum, with the reactants or the products side by side, and their lowest form can lie well under it. Atoms keep their numbers in the clean stack, but for added ones and the site's own H, which follow those, and z runs across the layers. Each near atom is given in one periodic image, so a bond may cross the cell's edge. An IAO charge is an atom's charge in our DFT code's intrinsic atomic orbitals.", "bonds_in_HSE06": {"broken": ["Zr32–H286", "Hf38–H286"], "formed": ["Hf27–H286"]}, "barrier_eV": {"HSE06": 0.0, "HISS": 0.0, "r²SCAN": 0.0, "r²SCAN+rVV10": 0.0, "RPBE": 0.0}, "reverse_barrier_eV": {"HSE06": 0.83, "HISS": 0.89, "r²SCAN": 0.84, "r²SCAN+rVV10": 0.84, "RPBE": 0.81}, "reaction_energy_eV": {"HSE06": -0.83, "HISS": -0.89, "r²SCAN": -0.84, "r²SCAN+rVV10": -0.84, "RPBE": -0.81}, "eV over the neutral site alone and H₂ in the gas": {"start": {"HSE06": -0.26, "HISS": -0.33, "r²SCAN": -0.34, "r²SCAN+rVV10": -0.46, "RPBE": 0.17}, "top": {"HSE06": -0.26, "HISS": -0.33, "r²SCAN": -0.34, "r²SCAN+rVV10": -0.46, "RPBE": 0.17}, "end": {"HSE06": -1.1, "HISS": -1.22, "r²SCAN": -1.19, "r²SCAN+rVV10": -1.3, "RPBE": -0.63}}, "agreement_of_the_functionals": {"spread_of_the_barrier": "0.00 eV, where HSE06's barrier is 0.00 eV", "all_give_the_reaction_energy_one_sign": true}, "paths": {"HSE06": {"distance_along_it_angstrom": [0.0, 0.19, 0.42, 0.61, 0.8, 1.03, 1.21], "uncorrected_energy_eV": [0.0, -0.33, -0.58, -0.71, -0.78, -0.83, -0.83], "lengths_angstrom": {"Zr23–H286": [2.3, 2.18, 2.11, 2.09, 2.06, 2.02, 2.0], "Hf27–H286": [2.56, 2.39, 2.2, 2.08, 2.02, 1.99, 1.99], "Zr32–H286": [2.13, 2.2, 2.32, 2.42, 2.55, 2.71, 2.83], "Zr32–H287": [2.48, 2.4, 2.32, 2.24, 2.16, 2.1, 2.08], "Hf38–H286": [2.34, 2.43, 2.55, 2.63, 2.67, 2.67, 2.64], "H286–H287": [2.06, 1.98, 1.92, 1.9, 1.9, 1.92, 1.94]}}, "r²SCAN": {"distance_along_it_angstrom": [0.0, 0.22, 0.43, 0.63, 0.84, 1.05, 1.2], "uncorrected_energy_eV": [0.0, -0.38, -0.59, -0.73, -0.81, -0.84, -0.85], "lengths_angstrom": {"Zr23–H286": [2.3, 2.17, 2.11, 2.08, 2.05, 2.01, 2.0], "Hf27–H286": [2.56, 2.36, 2.2, 2.07, 2.01, 1.98, 1.98], "Zr32–H286": [2.1, 2.19, 2.3, 2.42, 2.56, 2.71, 2.8], "Zr32–H287": [2.48, 2.4, 2.32, 2.23, 2.15, 2.1, 2.09], "Hf38–H286": [2.36, 2.47, 2.57, 2.65, 2.7, 2.71, 2.69], "H286–H287": [2.05, 1.97, 1.92, 1.89, 1.89, 1.91, 1.93]}}}, "hydrogen's_vibrations_in_r²SCAN": {"moving_atoms_with_all_others_held": ["H286"], "harmonic_modes_per_cm": {"start": [796, 1063, 1142], "top": [796, 1063, 1142], "end": [809, 1015, 1622]}, "zero_point_energy_to_add_eV": {"barrier": {"H": 0.0, "D": 0.0}, "reverse_barrier": {"H": -0.028, "D": -0.019}, "reaction_energy": {"H": 0.028, "D": 0.019}}}, "electrons_in_HSE06": {"gap of orthorhombic Hf₀.₅Zr₀.₅O₂, eV": 5.57, "start": {"iao_charges": {"H286": -0.33, "H287": -0.27, "Zr23": 1.5, "Hf27": 1.53, "Zr32": 1.53}, "localised orbitals over the valence edge of orthorhombic Hf₀.₅Zr₀.₅O₂": [{"eV": 1.23, "spin": "both", "filling": 1.0, "largest_shares": {"H287": 0.24, "H286": 0.24, "O99": 0.08, "O56": 0.06}}, {"eV": 5.64, "spin": "both", "filling": 0.0, "largest_shares": {"Zr23": 0.19, "Zr32": 0.09, "H286": 0.04, "Zr33": 0.03}}]}, "top": {"iao_charges": {"H286": -0.33, "H287": -0.27, "Zr23": 1.5, "Hf27": 1.53, "Zr32": 1.53}, "localised orbitals over the valence edge of orthorhombic Hf₀.₅Zr₀.₅O₂": [{"eV": 1.23, "spin": "both", "filling": 1.0, "largest_shares": {"H287": 0.24, "H286": 0.24, "O99": 0.08, "O56": 0.06}}, {"eV": 5.64, "spin": "both", "filling": 0.0, "largest_shares": {"Zr23": 0.19, "Zr32": 0.09, "H286": 0.04, "Zr33": 0.03}}]}, "end": {"iao_charges": {"H286": -0.3, "H287": -0.28, "Zr23": 1.49, "Hf27": 1.48, "Zr32": 1.52}, "localised orbitals over the valence edge of orthorhombic Hf₀.₅Zr₀.₅O₂": [{"eV": 0.85, "spin": "both", "filling": 1.0, "largest_shares": {"H286": 0.24, "H287": 0.24, "O85": 0.07, "O56": 0.05}}, {"eV": 5.69, "spin": "both", "filling": 0.0, "largest_shares": {"Zr23": 0.16, "Zr33": 0.05, "Zr35": 0.03, "Zr42": 0.03}}]}}, "ends_in_HSE06": {"start": [{"atom": "H286", "bonds_angstrom": {"Zr32": 2.127, "Zr23": 2.303, "Hf38": 2.335}, "bond_angles_degrees": [106.2, 115.7, 118.4]}, {"atom": "H287", "bonds_angstrom": {"Zr23": 2.045, "Hf28": 2.118, "Zr32": 2.48}, "bond_angles_degrees": [92.6, 111.7, 113.2]}, {"atom": "Zr23", "bonds_angstrom": {"H287": 2.045, "O84": 2.07, "O63": 2.086, "O56": 2.112, "O73": 2.185, "O67": 2.233, "H286": 2.303, "O80": 2.519}}, {"atom": "Hf27", "bonds_angstrom": {"O53": 2.032, "O68": 2.043, "O62": 2.092, "O77": 2.125, "O82": 2.169, "O79": 2.222}}, {"atom": "Zr32", "bonds_angstrom": {"O99": 2.028, "O108": 2.079, "H286": 2.127, "O79": 2.128, "O85": 2.137, "O120": 2.224, "O69": 2.247, "H287": 2.48}}], "end": [{"atom": "H286", "bonds_angstrom": {"Hf27": 1.988, "Zr23": 2.0}, "bond_angles_degrees": [140.3]}, {"atom": "H287", "bonds_angstrom": {"Zr32": 2.083, "Zr23": 2.086, "Hf28": 2.267}, "bond_angles_degrees": [97.6, 110.7, 125.4]}, {"atom": "Zr23", "bonds_angstrom": {"H286": 2.0, "O84": 2.064, "H287": 2.086, "O63": 2.116, "O56": 2.162, "O67": 2.209, "O73": 2.298, "O80": 2.332}}, {"atom": "Hf27", "bonds_angstrom": {"H286": 1.988, "O53": 2.034, "O68": 2.09, "O62": 2.105, "O82": 2.138, "O77": 2.218, "O79": 2.24}}, {"atom": "Zr32", "bonds_angstrom": {"O99": 2.005, "O108": 2.046, "H287": 2.083, "O79": 2.121, "O85": 2.161, "O69": 2.216, "O120": 2.249}}]}, "near_atoms_in_HSE06_angstrom": {"start": {"H287": [0.0, 0.0, 0.0], "Zr23": [-1.69, 1.11, -0.32], "H286": [-0.04, 1.68, 1.19], "Hf28": [-0.38, -2.08, 0.09], "O56": [-1.81, -0.93, -0.82], "O75": [1.07, -1.51, -1.5], "O85": [-0.99, -1.08, 1.88], "O84": [-0.37, 1.54, -1.86], "Zr32": [0.72, 0.09, 2.37], "O69": [1.45, -1.66, 1.16], "O62": [2.22, 0.84, -1.28], "O79": [2.43, 0.74, 1.28], "Zr12": [0.74, 0.08, -2.82], "Zr21": [2.84, -0.94, -0.26], "Hf27": [2.06, 2.5, -0.02], "O63": [-3.17, 0.61, 1.06], "O99": [-0.51, 1.44, 3.24], "O80": [-2.04, 2.94, 1.38], "O73": [-3.45, 0.77, -1.56], "O67": [-2.3, 3.03, -1.28], "O53": [0.8, 3.84, -0.89], "O108": [1.11, -1.45, 3.71], "O82": [1.37, 3.54, 1.75], "Hf38": [-0.45, 3.45, 2.67], "O120": [2.18, 0.83, 3.87], "O77": [3.38, 3.08, -1.59], "O68": [3.73, 2.93, 1.08], "O128": [-1.55, -0.83, 4.58]}, "top, those over 0.1 Å from the start": {}, "end, those over 0.1 Å from the start": {"H287": [0.02, 0.11, 0.41], "Zr23": [-1.6, 1.25, -0.23], "H286": [0.07, 2.05, 0.53], "O56": [-1.68, -0.83, -0.8], "O85": [-0.99, -1.25, 1.95], "Hf27": [1.94, 2.49, 0.0], "O99": [-0.51, 1.45, 3.01], "O53": [0.84, 3.91, -0.95]}}, "run_times": ["r²SCAN relaxation in our DFT code (285 atoms): 179 s on 16 vCPUs (AMD EPYC).", "r²SCAN single point with a search for lower states in our DFT code, 4 runs (284 to 286 atoms): 318 to 666 s each on 16 vCPUs (AMD EPYC, Intel Xeon).", "sketches of the reaction's routes from a model of springs: 7 s on 2 vCPUs (AMD EPYC).", "searches for saddles and their ends with a learned potential, and not DFT (286 atoms): 5 s on one shared H100.", "search of the reaction's routes with the learned potential PET-MAD (286 atoms): 1,421 s on 16 vCPUs (AMD EPYC).", "r²SCAN single point in our DFT code (286 atoms): 82 s on 16 vCPUs (AMD EPYC).", "r²SCAN relaxation of a reaction's end in our DFT code, 4 runs (284 to 286 atoms): 163 to 508 s each on 16 vCPUs (Intel Xeon).", "r²SCAN elastic band in our DFT code (286 atoms): 953 s on 16 vCPUs (AMD EPYC).", "HSE06 relaxation in our DFT code (285 atoms): 685 s on 16 vCPUs (AMD EPYC).", "HSE06 single point with a search for lower states in our DFT code (285 atoms): 51 s on one H200.", "HSE06 relaxation of a reaction's end in our DFT code, 4 runs (284 to 286 atoms): 435 to 1,626 s each on 16 vCPUs (Intel Xeon).", "HSE06 elastic band in our DFT code (286 atoms): 1,169 s on 32 vCPUs (AMD EPYC).", "HSE06 single point with a search for lower states in our DFT code, 2 runs (286 atoms): 1,525 to 2,095 s each on 32 vCPUs (AMD EPYC, Intel Xeon).", "HSE06 single point with a search for lower states in our DFT code (284 atoms): 59 s on one H100.", "HISS single point with a search for lower states in our DFT code, 2 runs (286 atoms): 1,332 to 2,165 s each on 32 vCPUs (AMD EPYC, Intel Xeon).", "HISS single point with a search for lower states in our DFT code (285 atoms): 72 s on one H200.", "HISS single point with a search for lower states in our DFT code (284 atoms): 80 s on one H100.", "RPBE single point with a search for lower states in our DFT code, 4 runs (284 to 286 atoms): 186 to 475 s each on 16 vCPUs (AMD EPYC, Intel Xeon).", "r²SCAN+rVV10 single point with a search for lower states in our DFT code, 4 runs (284 to 286 atoms): 176 to 482 s each on 16 vCPUs (AMD EPYC).", "r²SCAN displacements of hydrogen in our DFT code, 2 runs (286 atoms): 350 to 405 s each on 16 vCPUs (Intel Xeon)."]}